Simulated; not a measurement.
{"formula": "LaPd2Ga3", "space_group": "P6/mmm", "property": "surface energy and work function", "of": {"face": "(1 0 -1 1)", "terminations": ["half a plane of Pd, with Ga at 0.53 Å beneath it as cut", "half a plane of Pd, with LaGa2 at 1.06 Å beneath it as cut"]}, "method": {"name": "r²SCAN on a slab", "program": "dft", "known_error": "In our r²SCAN tests, work functions were 0.2 eV too low on average and up to 0.7 (37 faces of 16 crystals), and five elements' mean surface energies within 21% of measurement; compounds' are untested."}, "notes": ["The surface stress is rough: in our test on one face of a metal, it went from 0.8 to 1.9 N/m with the mesh and the thickness.", "The cut leaves half of one plane on each side, and a face that ends in a whole plane can have very different values.", "The slab's two sides differ, so its energy and stress are their means, and any pair of numbers is in the order of the terminations.", "The slab is bare and stoichiometric. A learned potential (PET-OMat) chose its cut and starting positions, from which r²SCAN relaxed it, with its middle held. A reconstruction may have been missed, and no other thickness was tried."], "structure": {"cell": {"a": 5.434, "c": 4.301}, "sites": [["La", "1a", 0, 0, 0], ["Pd", "2c", "1/3", "2/3", 0], ["Ga", "3g", 0.5, 0, 0.5]], "relaxed_in": "r²SCAN", "starting_structure": "a measured one from the Crystallography Open Database", "slab": {"atoms": 60, "thickness_A": 15.9, "surface_cell": {"a": 6.93, "b": 10.35, "gamma": 75.1}}}, "values": {"mean_surface_energy_J_per_m2": 1.32, "work_function_eV": [4.37, 3.64], "mean_tensile_surface_stress_averaged_over_directions_N_per_m": 1.1, "outer_atoms_move_out_from_slab_middle_A": [{"Pd": -0.29}, {"Pd": -0.32}]}, "ground_state": {"method": "r²SCAN", "program": "dft", "energy_above_hull_meV_per_atom": 20, "magnetic_order": "none"}, "notes_on_the_results": {"notes": ["The cut breaks 17.3 La–Ga (3.47 Å), 17.3 Pd–Ga (2.66 Å), 7.2 La–Pd (3.14 Å), 5.8 Ga–Ga (2.72 Å) and 4.3 Pd–Pd (3.14 Å) bonds per nm², for the two new faces together.", "Another cut of this face gives 1.33 J/m², as the mean of its two sides.", "Another cut of this face gives 1.29 J/m²."]}, "run_times": {"this_property": ["The learned potential PET-OMat, first guess at the structure, which DFT may not use (6 atoms): 9 s on 4 vCPUs (AMD EPYC).", "The learned potential PET-OMat, screening and relaxations of candidate slabs, 3 runs (at most 112 atoms): from 31 s (1 face) to 2.2 min (12 faces) on 16 vCPUs (Intel Xeon), summing to 3.4 min.", "r²SCAN relaxation in a fixed cell, 6 runs (cell with vacuum): from 24 s (24 atoms, 49 k-points, 5 steps) to 4.7 min (60 atoms, 24 k-points, 5 steps) on 16 vCPUs (AMD EPYC), summing to 13 min.", "r²SCAN single point, 8 runs: from 19 s (24 atoms, 100 k-points, cell with vacuum) to 6.5 min (60 atoms, 48 k-points, cell with vacuum) on 16 vCPUs (AMD EPYC), summing to 16 min.", "r²SCAN single point, 3 runs (6 atoms): from 19 s (1,600 k-points) to 55 s (2,100 k-points) on 4 vCPUs (AMD EPYC), summing to 2.1 min.", "Together these used 8.8 vCPU-hours.", "These runs were for 6 cuts of its faces together."]}}